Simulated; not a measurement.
{"formula": "CsPbI3", "space_group": "Pnma", "property": "relaxed structure and ground state", "method": {"name": "HSEsol", "program": "dft", "in_general": "The crystal is relaxed with density functional theory in a plane-wave PAW code, using HSEsol, a hybrid of PBEsol with a quarter of exact exchange at short range, with spin. DFT starts from a learned potential's guess (PET-MAD or PET-OMat) where that lies near the starting structure, and from the starting structure too where the guess goes far. A few collinear magnetic orders are tried wherever a moment survives, and the relaxation keeps the starting symmetry unless such an order lowers it. All this is at 0 K, for perfectly ordered crystals, without zero-point energy, spin–orbit coupling, a Hubbard U or long-range dispersion forces. Here r²SCAN relaxes each crystal first and searches its magnetic orders. HSEsol then relaxes it again on a coarser k-mesh, and its energy is corrected to the usual mesh by the change that r²SCAN shows between the two. In HSE06, where we tested it, that leaves an error of about 2 meV per atom in an insulator, and up to 20 in a metal. Where both functionals give a crystal no moments and a gap of over 0.15 eV, and r²SCAN shows that the coarser mesh displaces its structure, that is corrected in the same way.", "caveats": ["Spin–orbit coupling, which is left out, may narrow this gap. In our tests on 186 insulators with lead, pooled over methods from PBE and r²SCAN to hybrids and G₀W₀, it took 0.3 eV off the gap in the median, and up to 1.4.", "HSEsol keeps HSE06's screening length, which HSE06's authors chose partly by its agreement with 13 solids' measured band gaps, and this crystal may have been among them.", "Two forms have this group. This is the yellow one, and the black perovskite is calculated apart."]}, "structure": {"cell": {"a": 10.459, "b": 4.757, "c": 17.709}, "sites": [["Cs", "4c", 0.0809, 0.25, 0.1726], ["Pb", "4c", 0.3374, 0.25, 0.9398], ["I", "4c", 0.2023, 0.25, 0.7863], ["I", "4c", 0.3401, 0.25, 0.5016], ["I", "4c", 0.4703, 0.25, 0.1116]], "relaxed_in": "HSEsol", "starting_structure": "a measured one from the Crystallography Open Database", "before_relaxation": {"space_group": "Pnma", "cell": {"a": 10.45, "b": 4.796, "c": 17.76}, "sites": [["Cs", "4c", 0.0843, 0.25, 0.1709], ["Pb", "4c", 0.3397, 0.25, 0.938], ["I", "4c", 0.2009, 0.25, 0.7872], ["I", "4c", 0.3367, 0.25, 0.5016], ["I", "4c", 0.4681, 0.25, 0.1145]]}}, "values": {"volume_Å3_per_atom": 44.06, "density_g_per_cm3": 5.43, "formation_energy_eV_per_atom": -1.129, "band_gap_eV": 3.11, "least_direct_gap_eV": 3.16, "magnetic_order": "none"}, "measured": ["Measured at 295 K: a = 10.450 Å, b = 4.796 Å and c = 17.760 Å (Straus et al., Journal of the American Chemical Society, 2019; COD 4127358). The relaxed volume is 1.0% smaller. In the measured cell, the relaxed fractional coordinates put every atom within 0.06 Å of its measured place."], "notes_on_the_results": {"notes": ["Relaxed CsPbI₃: space group Pnma, 20 atoms in the primitive cell, 44.06 Å³ per atom, 5.43 g/cm³", "Neighbours: Cs has 9 I at 3.85 to 4.21 Å. Pb has 6 I at 3.06 to 3.34 Å [PbI₆ octahedron, angles 85 to 96°]. I1 has 1 Pb at 3.06 Å and 4 Cs (2 at 3.85 and 2 at 3.87 Å). I2 has 2 Pb at 3.21 Å (96° apart) and 3 Cs (2 at 3.94 and 1 at 3.98 Å). I3 has 3 Pb (2 at 3.25 and 1 at 3.34 Å) and 2 Cs at 3.99 and 4.21 Å.", "Formation energy: −1.129 eV per atom, from bcc Cs (space group Im-3m), fcc Pb (space group Fm-3m) and solid I₂ (space group Cmce).", "Magnetism: no moments.", "r²SCAN had relaxed the crystal to 46.58 Å³ per atom.", "Band gap (HSEsol): 3.11 eV, indirect, from a point near k = (0, 0.17, 0) to the zone-boundary point k = (0.5, 0, 0.5). The least direct gap is 3.16 eV, at a point near k = (0.43, 0, 0). Spin–orbit coupling, which is left out, may narrow this gap. In our tests on 186 insulators with lead, pooled over methods from PBE and r²SCAN to hybrids and G₀W₀, it took 0.3 eV off the gap in the median, and up to 1.4. On this structure r²SCAN's gap is 2.86 eV, and its least direct gap is 2.90 eV. Here k is in the reciprocal axes of the conventional cell."]}, "run_times": {"this_calculation": ["r²SCAN single point, 3 runs (20 atoms): from 15 s (6 k-points) to 51 s (12 k-points, spin-polarised) on 4 vCPUs (AMD EPYC), summing to 1.8 min.", "r²SCAN relaxation, 2 runs (20 atoms): 17 s (12 k-points, 6 steps) and 24 s (42 k-points, 2 steps) on 16 vCPUs (Intel Xeon).", "HSEsol relaxation (20 atoms, 6 k-points, 5 steps): 5.2 min on 32 vCPUs (AMD EPYC).", "r²SCAN single point with band energies, 3 runs (20 atoms, 12 k-points): from 19 s (bands at 14 k-points) to 51 s (bands at 37 k-points) on 16 vCPUs (Intel Xeon), summing to 94 s.", "HSEsol single point with band energies (20 atoms, 10 k-points, bands at 4 k-points): 4.7 min on 32 vCPUs (Intel Xeon).", "Together these used 6.0 vCPU-hours."]}}